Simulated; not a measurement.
{"defect": "a vacancy of N", "place": "4.2 Å inside the electrode from interface 1", "stack": "amorphous HfO₂ and amorphous SiO₂ between TiN(001) electrodes with 1.7 more O per nm²", "series": ["A vacancy of N, in a stack of amorphous HfO₂ and amorphous SiO₂ between TiN(001) electrodes with 1.7 more O per nm², by its depth"], "model": "The clean cell has 311 atoms and an area of 116 Å², with sides of 10.8 and 10.8 Å. It repeats the electrode and the oxide with no vacuum, so it's a shorted capacitor with two interfaces, whose outer planes of metal are 23.0 Å apart. The amorphous HfO₂ lies at interface 1 and reaches 12.2 Å from it, and the amorphous SiO₂ at interface 2. The electrode is 5 atomic planes of rock-salt TiN(001). It has r²SCAN's lattice. The oxide has 2 O atoms beyond its formula for each interface. So thin a glass lies partly in layers along the electrodes. The clean stack has fields of its own, which a charged defect feels: its bands fall towards the boundary between the oxides from both sides, by about 1.2 eV through the SiO₂. The learned potential PET-MAD melted the oxide and cooled it over 19 ps to its bulk's density, with springs that kept the electrode whole, the silica fully bonded and the layers from mixing. r²SCAN took the lowest of 3 such stacks, tried 56 local disturbances on it (none of the last round lowered it by over 0.06 eV), and relaxed its atoms and period. It is one model, and a real interface has many structures. A barrier comes from a straight line through the oxide's inner potentials, extended towards the metal, though in a glass they can bend. ", "method": "Plane-wave PAW DFT, with waves that fade out about a cutoff of 510 eV and end at 561, a shifted 2×2×1 k-mesh and 0.2 eV of Gaussian smearing, extrapolated to none. The meta-GGA r²SCAN relaxed all the atoms. The screened hybrid HSE06, the meta-GGA LAK and the GGA PBEsol are single points on its structures. Each functional's last run had a search for lower electronic states, and a free spin unless a note says otherwise. A hybrid gives the oxide the widest gap of these, and is the least suited to the metal. The learned potential PET-MAD relaxed 16 starts at this site. r²SCAN relaxed 1 of the resulting forms. Before r²SCAN's lowest form was chosen, another learned potential relaxed 64 distortions of the best so far, which gave no new form to try. The lattice is the clean stack's. Every formation energy includes r²SCAN's step to a 4×4×1 mesh, which is −0.04 eV. The oxide's band edges are its bulk's in the same functional, lined up by the potential at its inner atoms. A glass's lie in the tails of its bands. The cell is neutral, so any charge on the defect comes from the electrodes, whose Fermi level sets it. Every value is for this cell's 8.6 × 10¹³ defects per cm², with no correction to a lone defect. Inside the oxide that density favours smaller charges, lowers a positive defect's levels and raises a negative one's. No value has vibrations or temperature.", "known_errors": "Against 10 measured barriers for electrons, in stacks with stoichiometric interfaces, HSE06 was 1.34 eV off on average (42% of their size), mostly too low. That failed our check, as it did no better between like cases than predicting no change. Against 8 measured barriers for electrons, in stacks with oxidised interfaces, HSE06 was 0.80 eV off on average (25% of their size), mostly too low. That failed our check, as it did no better between like cases than predicting no change. A defect's shift of the barrier had the measured sign in 9 of 9 cases in HSE06, as a median over sites, though 7 of those medians were under 0.1 eV. No formation energy or size of a shift was checked. Where this model's barriers differ from a real gate's, a defect inside the oxide can take another charge there, and its energy differs by about its charge times that. In r²SCAN, doubling the cell's area (at one k-point) lowered the formation energies of charged defects inside the oxide by 0.07 to 0.21 eV in HfO₂ (four cases, averaging 3.5% of their mean size) and by 0.4 to 0.5 eV in SiO₂ (three, 23%). It moved two in amorphous Al₂O₃ by −0.1 and +0.7 eV, the second of which had rebuilt the small cell's glass, and two at an interface by up to 0.06 eV. A harder search, from other random starts, agreed within 0.02 eV in 22 of 23 sampled cases, and lowered one O vacancy in a glass by 1.4 eV (23%). Both used only PET-MAD. Further starts from another learned potential lowered 5 of 50 cases by over 0.1 eV, by a median of 0.4 eV (19%) and up to 4.8, and the method says whether this case had those. No search annealed, so a lower form can still be missed, above all in a glass.", "notes": ["In HSE06, LAK and r²SCAN the program warned that some Bader basins are unstable, as they can be in a metal, so those atoms' charges are less sure."], "conventions": "A formation energy exchanges atoms with N₂ molecules. Edges and peaks count from the Fermi level, and the near atoms' places from the defect, with z rising through the oxide from interface 1 to 2. The barrier runs from the Fermi level to the oxide's conduction edge. The bands' shift fades towards a far electrode because the two are shorted. The barrier's shift follows that of the bands back to the nearer interface, and a positive one raises the electrode's effective work function.", "the_site_in_the_clean_stack_in_r²SCAN": [{"atom": "N62", "bonds_angstrom": ["Ti 2.07", "Ti 2.08", "Ti 2.12", "Ti 2.12", "Ti 2.13", "Ti 2.13"], "bader_charge": -1.84}], "formation_energy_eV": {"HSE06": 2.51, "LAK": 2.81, "r²SCAN": 2.94, "PBEsol": 2.69}, "shift_of_that_barrier_eV": {"HSE06": -0.03, "LAK": -0.01, "r²SCAN": -0.01, "PBEsol": -0.01}, "agreement_of_the_functionals": {"formation_energy": "the same sign in all, with a spread of 0.43 eV, or 16% of its mean size", "shift_of_the_barrier": "within 0.02 eV of zero in some, with a spread of 0.02 eV"}, "relaxed_structure": {"r²SCAN": {"bonds_angstrom": {"Ti96": {"N114": 2.0, "N85": 2.11, "N84": 2.11, "N92": 2.12, "N91": 2.12}, "Ti44": {"N10": 2.07, "N32": 2.08, "N39": 2.11, "N33": 2.12, "N40": 2.15}, "Ti66": {"N55": 2.04, "N84": 2.09, "N61": 2.12, "N56": 2.13, "N32": 2.16}, "Ti67": {"N75": 2.05, "N85": 2.09, "N33": 2.1, "N63": 2.12, "N56": 2.13}, "Ti73": {"N69": 2.05, "N39": 2.09, "N91": 2.1, "N70": 2.13, "N61": 2.13}, "Ti74": {"N54": 2.04, "N92": 2.09, "N40": 2.1, "N63": 2.12, "N70": 2.12}}, "distances_across_the_vacancy_angstrom": {"Ti96–Ti66": {"now": 3.05, "clean": 2.95}, "Ti44–Ti67": {"now": 3.05, "clean": 2.96}, "Ti44–Ti73": {"now": 3.06, "clean": 2.96}, "Ti44–Ti66": {"now": 3.05, "clean": 2.96}, "Ti96–Ti67": {"now": 3.07, "clean": 2.98}, "Ti96–Ti74": {"now": 3.07, "clean": 2.99}}, "largest_move_of_a_host_atom_angstrom": {"within 5 Å": 0.08, "beyond": 0.03}, "near_atoms_angstrom": {"Ti44": [0.03, 0.0, -2.13], "Ti96": [-0.01, 0.0, 2.14], "Ti66": [2.15, 0.43, 0.03], "Ti67": [-0.44, 2.15, -0.01], "Ti73": [0.43, -2.16, 0.0], "Ti74": [-2.16, -0.43, -0.01], "N85": [-0.41, 2.07, 2.08], "N92": [-2.09, -0.41, 2.08], "N91": [0.4, -2.08, 2.1], "N39": [0.42, -2.07, -2.1], "N84": [2.06, 0.41, 2.12], "N33": [-0.41, 2.08, -2.11], "N40": [-2.08, -0.42, -2.11], "N63": [-2.5, 1.66, 0.01], "N70": [-1.67, -2.49, 0.02], "N32": [2.07, 0.4, -2.13], "N56": [1.66, 2.5, 0.01], "N61": [2.5, -1.66, 0.01], "N114": [-0.03, 0.0, 4.14], "N10": [-0.02, 0.0, -4.2], "N55": [4.15, 0.83, -0.01], "N75": [-0.82, 4.16, 0.01], "N69": [0.84, -4.16, 0.0], "N54": [-4.17, -0.83, -0.01]}}}, "electrons": {"HSE06": {"oxide_edges_nearest_the_defect_in_the_clean_stack_eV": {"valence": -4.18}, "bader_charges": {"Ti96": 1.63, "Ti44": 1.58, "Ti66": 1.59, "Ti67": 1.61, "Ti73": 1.61, "Ti74": 1.64}, "their_changes_from_the_clean_stack": {"Ti96": -0.28, "Ti44": -0.27, "Ti66": -0.28, "Ti67": -0.27, "Ti73": -0.26, "Ti74": -0.24}, "spin_on_the_near_atoms_muB": 0.0, "shift_of_the_oxide's_bands_eV_by_distance_from_that_interface": {"5 Å": -0.03, "8 Å": -0.03, "11 Å": -0.02, "15 Å": -0.01, "18 Å": -0.01}}, "LAK": {"oxide_edges_nearest_the_defect_in_the_clean_stack_eV": {"valence": -3.49}, "bader_charges": {"Ti96": 1.65, "Ti44": 1.59, "Ti66": 1.6, "Ti67": 1.62, "Ti73": 1.63, "Ti74": 1.66}, "their_changes_from_the_clean_stack": {"Ti96": -0.27, "Ti44": -0.29, "Ti66": -0.28, "Ti67": -0.28, "Ti73": -0.27, "Ti74": -0.24}, "spin_on_the_near_atoms_muB": 0.0, "shift_of_the_oxide's_bands_eV_by_distance_from_that_interface": {"5 Å": -0.02, "8 Å": -0.01, "11 Å": -0.01, "15 Å": 0.0, "18 Å": 0.0}}, "r²SCAN": {"oxide_edges_nearest_the_defect_in_the_clean_stack_eV": {"valence": -3.34}, "bader_charges": {"Ti96": 1.59, "Ti44": 1.54, "Ti66": 1.55, "Ti67": 1.57, "Ti73": 1.57, "Ti74": 1.6}, "their_changes_from_the_clean_stack": {"Ti96": -0.26, "Ti44": -0.27, "Ti66": -0.27, "Ti67": -0.27, "Ti73": -0.26, "Ti74": -0.24}, "spin_on_the_near_atoms_muB": 0.0, "shift_of_the_oxide's_bands_eV_by_distance_from_that_interface": {"5 Å": -0.02, "8 Å": -0.02, "11 Å": -0.01, "15 Å": 0.0, "18 Å": 0.0}}, "PBEsol": {"oxide_edges_nearest_the_defect_in_the_clean_stack_eV": {"valence": -2.91}, "bader_charges": {"Ti96": 1.5, "Ti44": 1.46, "Ti66": 1.47, "Ti67": 1.49, "Ti73": 1.49, "Ti74": 1.51}, "their_changes_from_the_clean_stack": {"Ti96": -0.25, "Ti44": -0.25, "Ti66": -0.25, "Ti67": -0.24, "Ti73": -0.24, "Ti74": -0.23}, "spin_on_the_near_atoms_muB": 0.0, "shift_of_the_oxide's_bands_eV_by_distance_from_that_interface": {"5 Å": -0.02, "8 Å": -0.01, "11 Å": -0.01, "15 Å": 0.0, "18 Å": 0.0}}}, "run_times": ["search of the defect's forms with the learned potential PET-MAD (310 atoms): 149 s on 16 vCPUs (AMD EPYC).", "relaxation with r²SCAN, 2 runs (310 to 311 atoms): 142 to 366 s each on 16 vCPUs (AMD EPYC).", "single point with r²SCAN, 4 runs (310 to 311 atoms): 464 to 1,015 s each on 32 vCPUs (AMD EPYC).", "relaxations with a learned potential, and not DFT (310 atoms): 10 s on one shared H100.", "single point with HSE06 (311 atoms): 339 s on one H100.", "single point with HSE06 (310 atoms): 290 s on one H200.", "single point with LAK, 2 runs (310 to 311 atoms): 738 to 1,053 s each on 32 vCPUs (AMD EPYC).", "single point with PBEsol, 2 runs (310 to 311 atoms): 500 to 692 s each on 32 vCPUs (AMD EPYC)."]}